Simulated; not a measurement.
{"formula": "Rb4Np3ZrS8", "space_group": "R-3m", "property": "band gap", "method": {"name": "HSE06, without phonons or spin–orbit coupling", "program": "dft", "known_error": "In our tests HSE06 left no gap in two magnets that are measured to have one of about 1 eV or more."}, "notes": ["The calculation keeps the crystal's symmetry, so it could miss a gap that needs orbitals or charges to order, or atoms to pair.", "The remaining notes are on the crystal's structure and ground state.", "A partly filled 5f shell has several states in r²SCAN, and a calculation can end in one that is up to 0.1 eV per atom above the lowest, with another gap and another ranking of the magnetic orders. In our tests, r²SCAN's volumes for metals with moments on uranium, plutonium or americium ran from 6% too small to 15% too large.", "The ground state's moments on neptunium are the spins alone, without the orbital moments that spin–orbit coupling brings. The real moments on neptunium, and their order, may be quite different, and in many such metals they vanish.", "DFT can miss strong correlation in the 5f bands of neptunium, so the real states at the Fermi level may be quite different.", "r²SCAN+rVV10 can give a metal moments that are too large, or that the real one lacks, and can choose the wrong order."], "caution": "Some of these results are doubtful; see the notes after them.", "values": {"band_gap_eV": 0.0}, "structure": {"cell": {"a": 8.125, "c": 22.833}, "sites": [["Rb", "3a", 0, 0, 0], ["Rb", "9e", 0.5, 0, 0], ["Np", "9d", 0.5, 0, 0.5], ["Zr", "3b", 0, 0, 0.5], ["S", "6c", 0, 0, 0.2334], ["S", "18h", 0.1577, 0.8423, 0.5645]], "relaxed_in": "r²SCAN+rVV10", "starting_structure": "a calculated one from the Alexandria database"}, "ground_state": {"method": "r²SCAN+rVV10", "program": "dft", "energy_above_hull_meV_per_atom": 23, "band_gap_eV": 0.0, "band_gap_with_spin_orbit_eV": 0.0, "magnetic_order": "antiferromagnetic", "kind_of_order_is_decided_in_this_method": false}, "notes_on_the_results": {"notes": ["HSE06's state is the lower of two that were found with the d or f orbitals filled differently, by 2 meV per atom.", "The remaining notes are on the crystal's structure and ground state.", "The magnetic order is undecided, since the lowest states are too close to rank with confidence.", "The Zr ions lie on a symmetry axis and, by a rough count from the net moment, may have their d level partly filled, and no run started from a Jahn–Teller distortion that alternates from ion to ion. So r²SCAN+rVV10 could have missed a gap that needs such a distortion, or an order of the orbitals or charges.", "Spin–orbit coupling takes the ground state's density of states at the Fermi level from 0.17 to 0.22 per eV per atom."]}, "run_times": {"this_property": ["HSE06 single point with band energies, 2 runs (32 atoms, 25 k-points, bands at 8 k-points, spin-polarised): 28 to 50 min each on 32 vCPUs.", "PBEsol+U single point, 3 runs (32 atoms, 4 k-points, spin-polarised): 20 s to 12 min each on 4 vCPUs (Intel Xeon), summing to 15 min.", "PBEsol+U single point (32 atoms, 4 k-points, spin-polarised): 86 s on 16 vCPUs (AMD EPYC).", "PBEsol+U search for the lowest filling of the orbitals (32 atoms, 4 k-points, spin-polarised, light settings): 68 s on 4 vCPUs (Intel Xeon).", "Together these used 43 vCPU-hours."]}}